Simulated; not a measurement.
{"formula": "TaW2Mo5", "space_group": "I4/mmm", "property": "optical response and colour of a metal", "method": {"name": "r²SCAN", "program": "dft", "known_error": "In our tests on 21 metals, its reflectance near 633 nm missed the measured one by 4 percentage points in the median, but by 19 to 28 in copper, TiN and AuAl₂, and in an earlier test by 38 in VN."}, "notes": ["The spectrum is that of independent particles, without local fields or spin–orbit coupling. The free electrons' damping isn't calculated, but taken as 0.1 eV. The transitions between bands are smeared by 0.1 eV, and their lifetimes, which would smooth peaks and dips, are left out.", "A reflectance is a flat surface's at normal incidence, and the colour is that of its mirror reflection in daylight. They and ε are means over polarisations. The film is free-standing and has that mean ε, and the sunlight is AM1.5G. The sphere is far smaller than the wavelength, and a value for a range is a mean over photon energy.", "The lowest plasmon is taken as the first energy at which ε₁ rises through zero with an ε₂ under 2, or under 5 if that zero is sharp. The strongest peak of energy loss can lie far higher. Over 8 eV ε₁ often grazes zero, so the plasmon can be many eV wide, and another zero could have counted. Its energy hasn't been tested against measurement."], "structure": {"cell": {"a": 6.345, "c": 6.341}, "sites": [["Ta", "2a", 0, 0, 0], ["W", "4c", 0, 0.5, 0], ["Mo", "2b", 0, 0, 0.5], ["Mo", "8f", 0.25, 0.25, 0.25]], "relaxed_in": "r²SCAN", "starting_structure": "a guess, made by putting other elements into another crystal's structure, and relaxing or resizing it with learned potentials"}, "values": {"unscreened_plasma_energy_of_free_electrons_eV": 7.52, "polarisation_of_plasmon_and_onset": "none, as they are those of the mean ε", "lowest_plasmon_eV": 15.43, "interband_onset_eV": null, "reflectance_percent": {"450 nm": 59, "550 nm": 56, "633 nm": 59, "650 nm": 60}, "permittivity_at_633_nm": {"ε1": -0.82, "ε2": 27}, "interband_ε2": {"0.5 eV": 29, "0.75 eV": 25, "1 eV": 24, "1.25 eV": 30, "1.5 eV": 33, "2 eV": 25, "3 eV": 23, "5 eV": 21}, "plasmonic_quality_−ε1/ε2_at_633_nm": 0.03, "colour_CIELAB": {"L*": 80, "a*": 2, "b*": -2, "C*": 3}, "sunlight_absorbed_by_an_opaque_piece_percent": 36, "daylight_through_a_10_nm_film_percent": 17, "width_of_hyperbolic_range_eV": 0.0, "absorption_of_a_small_sphere_in_water_um2_per_um3": {"400 to 700 nm": 9.7, "700 to 1350 nm": 4.2}, "mean_interband_ε2_from_800_to_2500_nm": 27}, "ground_state": {"method": "r²SCAN", "program": "dft", "energy_above_hull_meV_per_atom": 6, "magnetic_order": "none"}, "notes_on_the_results": {"notes": ["The mean ε₁ first rises through zero at 2.01 eV, but with an ε₂ of 26 that is too damped to count as a plasmon. The lowest zero that is sharp, or has little loss, is the plasmon at 15.43 eV.", "Up to 8 eV, the mean ε₂ of the transitions between bands has local peaks of 33 at 1.5 eV and 27 at 4.7 eV. It is already over 1 at 0.3 eV, the lowest energy that is looked at, so no onset is given. A clear window, in which it stays under 1 just above the plasmon, is looked for only where the plasmon lies under 5 eV.", "The absorption of a small sphere of it in water has no strong, clear peak between 0.5 and 5 eV, but rises to 24 μm² per μm³ by 5 eV. The sphere's plasmon needs ε₁ near −3.5 and a small ε₂."]}, "run_times": {"this_property": ["r²SCAN single point with independent-particle optics (8 atoms, 8×8×8 k-mesh, 139 bands, k·p interpolation between the k-points): 2.0 min on 4 vCPUs (AMD EPYC)."]}}